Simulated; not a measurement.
{"formula": "TaAl3", "space_group": "I4/mmm", "property": "a structure, formation energy and energy above competing phases from up to four learned potentials", "method": {"name": "a look by learned potentials, starting from the crystal as relaxed in r²SCAN", "program": "UPET 0.3.1; MACE 0.3.16; ASE 3.30", "run_in": "the learned potential PET-MAD", "as_run": ["Learned potentials relaxed the crystal again, with its symmetry kept, so the structure and all values here come from their relaxations and not from DFT's. They give no moments and no gap. This is PET-MAD's structure."], "in_general": "Up to four learned potentials, and not DFT, relax the crystal, its elements and its likeliest competing phases: PET-MAD 1.6 and PET-OMATPES, which learned r²SCAN, and PET-OMat and MACE-MPA-0, which learned PBE. The first that suits it gives the values. None has dispersion or tells magnetic orders apart. For nine in ten dense, nonmagnetic crystals, volume was within 1% of r²SCAN's, and energy above competing phases within 25 meV per atom. ASE relaxes each structure, and our own scripts compare their energies. A gas is taken as a solid, with a fixed correction to r²SCAN's gas in the potentials that learned that functional."}, "notes": ["potential | learned from | space group | volume (Å³ per atom) | formation energy (eV per atom) | height above the lowest mixture (meV per atom)", "Fixed settings of the potentials' relaxations of a crystal and its competing phases, unless a run says otherwise: BFGS moves the atoms and the cell together, in steps of up to 0.15 Å, until the forces are under 0.003 eV/Å or ten energies in a row lie within 0.04 meV per atom. It stops after 300 steps, or fewer in a cell of over 20 atoms, and has then settled only if its energy moved by under 2 meV per atom in the last fifth of those steps."], "structure": {"cell": {"a": 3.836, "c": 8.505}, "sites": [["Ta", "2a", 0, 0, 0], ["Al", "2b", 0, 0, 0.5], ["Al", "4d", 0, 0.5, 0.25]], "relaxed_in": "r²SCAN", "starting_structure": "a measured one from the Crystallography Open Database"}, "values": {"volume_in_a_learned_potential_at_its_own_relaxed_structure_in_Å³_per_atom": 15.61, "formation_energy_in_a_learned_potential_at_its_own_relaxed_structures_in_eV_per_atom": -0.38, "energy_above_competing_phases_in_a_learned_potential_at_its_own_relaxed_structures_in_meV_per_atom": -115}, "notes_on_the_results": {"notes": ["Learned potentials relaxed the crystal again, with its symmetry kept, so the structure and all values here come from their relaxations and not from DFT's. They give no moments and no gap. This is PET-MAD's structure.", "Relaxed TaAl₃: space group I4/mmm, 4 atoms in the primitive cell, 15.61 Å³ per atom, 6.97 g/cm³", "{\"group\": \"I4/mmm\", \"cell\": {\"a\": 3.838, \"c\": 8.476}, \"sites\": [[\"Ta\", \"2a\", 0, 0, 0], [\"Al\", \"2b\", 0, 0, 0.5], [\"Al\", \"4d\", 0, 0.5, 0.25]]}", "Neighbours: Ta has 12 Al (4 at 2.71 and 8 at 2.86 Å) [cuboctahedron]. Al1 has 4 Ta at 2.71 Å and 8 Al at 2.86 Å [cuboctahedron]. Al2 has 8 Al (4 at 2.71 and 4 at 2.86 Å) and 4 Ta at 2.86 Å [cuboctahedron]. The shortest Ta–Ta distance is 3.84 Å.", "PET-MAD | r²SCAN | I4/mmm | 15.61 | −0.380 | −115", "PET-OMATPES | r²SCAN | I4/mmm | 15.61 | −0.379 | −102", "PET-OMat | PBE | I4/mmm | 15.99 | −0.322 | −104", "MACE-MPA-0 | PBE | I4/mmm | 15.29 | −0.338 | −102", "Each potential's energies are on its own scale. It relaxed the elements too, and the listed phases that were likeliest to compete: 2 compounds of other formulas. In PET-MAD the energy above these competing phases is −115 meV per atom, which is the height above the mixture.", "In each potential, the lowest mixture is 50% TaAl₂ (from Alexandria, space group Pnma) and 50% TaAl₅ (from Alexandria, space group P6_322), by atoms.", "Relaxing the crystal took 4 steps in PET-MAD, 2 steps in PET-OMATPES (from PET-MAD's result), 2 steps in PET-OMat and 5 steps in MACE-MPA-0."]}, "run_times": {"this_calculation": ["The learned potentials MACE-MPA-0, PET-MAD, PET-OMat and PET-OMATPES, relaxation in each, 7 runs: from 11 s (1 atom) to 21 s (12 atoms) on 4 vCPUs, summing to 1.9 min."]}}